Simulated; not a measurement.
{"formula": "Sc2HfTiN4", "space_group": "P2/m", "property": "band gap", "method": {"name": "HSE06, without phonons or spin–orbit coupling", "program": "dft", "known_error": "In our tests HSE06 closed several narrow gaps, of up to 0.3 eV, and an optical one of 0.75 eV. A zero can also be false where the real crystal has a lower symmetry."}, "notes": ["The calculation keeps the crystal's symmetry, so it could miss a gap that needs orbitals or charges to order, or atoms to pair."], "structure": {"cell": {"a": 5.417, "b": 3.136, "c": 5.452, "beta": 109.38}, "sites": [["Sc", "1a", 0, 0, 0], ["Sc", "1e", 0.5, 0.5, 0], ["Hf", "1f", 0, 0.5, 0.5], ["Ti", "1g", 0.5, 0, 0.5], ["N", "2m", 0.2515, 0, 0.7433], ["N", "2n", 0.2571, 0.5, 0.2597]], "relaxed_in": "r²SCAN", "starting_structure": "a calculated one from the Alexandria database"}, "values": {"band_gap_eV": 0.0}, "ground_state": {"method": "r²SCAN", "program": "dft", "energy_above_hull_meV_per_atom": 27, "band_gap_eV": 0.0, "band_gap_with_spin_orbit_eV": 0.0, "magnetic_order": "none"}, "run_times": {"this_property": ["HSE06 single point with band energies (8 atoms, 180 k-points, bands at 9 k-points): 18 s on 16 vCPUs (AMD EPYC).", "HSE06 single point (8 atoms, 180 k-points): 12 s on 16 vCPUs (AMD EPYC).", "Together these used 8.0 vCPU-minutes."]}}